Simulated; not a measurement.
{"formula": "Rb2NaCrH6", "space_group": "Fm-3m", "property": "relaxed structure and formation energy", "method": {"name": "r²SCAN", "program": "dft", "known_error": "On compounds other than oxides and halides in our tests, it missed measured formation enthalpies by 0.06 eV per atom and volumes by 1.6% on average. Its competing phases and elements may have used any of our builds. Put on one zero, their energies agreed within 0.13 meV per atom in nine of ten, but about one magnetic run in fifty ended in another state."}, "notes": ["A learned potential took the relaxation's first steps, and DFT finished it. No distortion of lower symmetry was looked for, except any that an order of spins or orbitals brings, so the crystal may be unstable against one.", "The hull is built from a list of measured and predicted phases of these elements, in the same method. Most of those were relaxed by a learned potential and then loosely by DFT, which in a few left the potential's cell as it was.", "In our tests the cohesive energies of 22 transition metals missed by 0.4 eV per atom on average, and a compound carries its elements' errors in proportion.", "The formation energy leaves out zero-point energy, which matters with so much hydrogen.", "The formation energy is relative to bcc Rb, bcc Na, antiferromagnetic bcc Cr and H₂ molecules.", "Our list of phases has no other structure of this formula, so none was compared.", "Its gap is called direct or indirect in the zone of the magnetic cell, which is twice as large as the crystal's primitive cell and folds its bands.", "r²SCAN can choose the wrong magnetic order, or give one to a crystal that really has none."], "caution": "Some of these results are doubtful; see the notes after them.", "structure": {"cell": {"a": 8.357}, "sites": [["Rb", "8c", 0.25, 0.25, 0.25], ["Na", "4a", 0, 0, 0], ["Cr", "4b", 0.5, 0.5, 0.5], ["H", "24e", 0.2886, 0, 0]], "relaxed_in": "r²SCAN", "before_relaxation": {"source": "a calculated one from the Alexandria database", "space_group": "Fm-3m", "cell": {"a": 8.359}, "sites": [["Rb", "8c", 0.25, 0.25, 0.25], ["Na", "4a", 0, 0, 0], ["Cr", "4b", 0.5, 0.5, 0.5], ["H", "24e", 0.2885, 0, 0]]}}, "values": {"formation_energy_eV_per_atom": -0.291, "energy_above_hull_meV_per_atom": 0, "cohesive_energy_eV_per_atom": 2.3, "band_gap_eV": 3.0, "gap_is_direct": false, "least_direct_gap_eV": 3.01, "density_g_per_cm3": 2.87, "volume_Å3_per_atom": 14.59, "magnetic_order": "antiferromagnetic", "kind_of_order_is_decided_in_this_method": true, "net_moment_μB_per_formula_unit": 0.0, "dimensions_of_bonding": 3, "is_polar": false, "nearest_neighbours_Å": {"Cr–H": 1.77, "Na–H": 2.41, "Rb–H": 2.97}, "neighbours": {"Rb": "12 H at 2.97 Å [distorted RbH₁₂ cuboctahedron]", "Na": "6 H at 2.41 Å [NaH₆ octahedron]", "Cr": "6 H at 1.77 Å [CrH₆ octahedron]", "H": "1 Cr at 1.77 Å, 1 Na at 2.41 Å and 4 Rb at 2.97 Å"}, "shortest_distances_of_other_pairs_Å": {"Rb–Na": 3.62, "Rb–Cr": 3.62}, "lowest_mixture_of_other_formulas": [{"formula": "Rb3CrH6", "space_group": "Fm-3m", "share_of_atoms": 0.667, "formation_energy_eV_per_atom": -0.279, "structure_is_from": "Alexandria"}, {"formula": "Na3CrH6", "space_group": "Pnma", "share_of_atoms": 0.333, "formation_energy_eV_per_atom": -0.263, "structure_is_by_analogy": true}], "energy_above_that_mixture_meV_per_atom": -18}, "notes_on_the_results": {"notes": ["Through its 6 H, Na shares corners with 6 Cr. Through its 6 H, Cr shares corners with 6 Na. That count leaves out Rb.", "The relaxed crystal is itself among the listed phases, one from Alexandria.", "Without a U, the gap in r²SCAN of a compound with moments on an open d shell can be several times too narrow."]}, "run_times": {"relaxation_and_ground_state": ["The learned potential PET-OMat, first guess at the structure, which DFT may not use (10 atoms): 10 s on 4 vCPUs (AMD EPYC).", "r²SCAN single point, 7 runs: from 8 s (10 atoms, 4×4×4 k-mesh, spin-polarised) to 17 s (10 atoms, 7×7×7 k-mesh, spin-polarised) on 4 vCPUs (Intel Xeon), summing to 81 s.", "r²SCAN single point (20 atoms, 216 k-points, spin-polarised): 14 s on 16 vCPUs (Intel Xeon).", "r²SCAN relaxation (10 atoms, 4×4×4 k-mesh, spin-polarised, 4 steps): 12 s on 4 vCPUs (Intel Xeon).", "r²SCAN single point with band energies, 2 runs (20 atoms, 216 k-points, spin-polarised): 7 s (bands at 56 k-points) and 29 s (bands at 65 k-points) on 16 vCPUs.", "Together these used 20 vCPU-minutes."]}}